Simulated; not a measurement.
{"title": "A matched pair for the selective deposition of Si: Si₃H₈, with no inhibitor, on H-terminated SiGe and on SiO₂", "precursor": "Si₃H₈ [trisilane]", "series": ["Selective deposition: Si₃H₈ [trisilane], with no inhibitor, on two surfaces. The first is each member in turn, and the second is amorphous SiO₂ with 4.1 OH per nm²", "Selective deposition: each precursor, with no inhibitor, on two surfaces. The first is Si₀.₅Ge₀.₅(100)-(2×1), with one H on each dimer atom, and the second is amorphous SiO₂ with 4.1 OH per nm²"], "method": "Plane-wave PAW DFT, on periodic slabs. Learned potentials quenched any glass and proposed the poses and paths, and r²SCAN+rVV10 refined the lowest, so it gives the structures, bond lengths and charges. The other functionals' energies are single points on those structures, with hybrids only where the slab has a gap. A lower pose or path may exist, and only a few sorts of first reaction were searched.", "known_errors": "Such calculations failed our test of whether they predict a measured selectivity. A kinetic rule, which we fixed beforehand, turned their energies into a call of growth on one surface, on the other, or with no selectivity. It was right for 22 of 50 published cases (44%), where always saying “no selectivity” is right for 25. Of the 25 selective cases it got 6 and had 3 backwards, and it called 9 of the other 25 selective. Where all the functionals agreed it was right for 19 of 38. On 24 further cases it got 11, as does that same guess. This tests the slabs, the energies and that rule together, and says nothing of any one energy's accuracy. The simpler comparisons of rates that are given here weren't tested themselves, and neither they nor the methods' agreement should be read as a forecast of whether or where a film grows. Each surface is one small, ideal patch, which is taken to stay as it is. A rate is that of the most reactive site that was found, however scarce, so a face with few such sites can seem as reactive as one with many. Steps, grain boundaries, dirt, later reactions, the precursor's decomposition in the gas and the growth of nuclei are left out, so a ratio of first steps' rates isn't a film's selectivity. This method's transition states missed our check against measurements: r²SCAN+rVV10 put 18 of 19, mostly of small molecules on silicon and metals, lower against the gas than experiments do, and was off by 0.38 eV on average (76% of their mean size, or 3.7 decades in a rate at 250 °C), and rev-vdW-DF2 by 0.30 eV (59%). A second check judged r²SCAN+rVV10's mean errors by pass marks that we fixed beforehand. Its measurements are mostly of small molecules, and its desorptions mostly of weakly bound ones, near 200 K. The 55 free-energy barriers to desorption from metals were 22% off, mostly too high, which passes, but is no better than guessing one value for all (rev-vdW-DF2 was 30% off, mostly too low, and misses). Without Au and Ag r²SCAN+rVV10's error is 32%, which would miss. The 31 on bare oxides and graphite were 18% off, which passes (rev-vdW-DF2 was 29% off, and misses). The 20 prefactors of desorption were 1.5 decades off, mostly too high, which only just passes, but is no better than guessing one value for all. The 16 free-energy barriers to a first reaction on metals were 26% off, mostly too low, which misses (rev-vdW-DF2 was 26% off, mostly too low, and misses). The 14 free-energy barriers to a layer's decomposition on metals were 51% off, mostly too high, which misses, and is no better than guessing one value for all (rev-vdW-DF2 was 50% off, and misses). The worst was four times too high, in a perfect layer that left its fragments no free site, and 3 more layers gave no value. The 10 chances that a precursor reacts at a collision were 4.2 decades off, too high in 8, which misses, and is no better than guessing one value for all (rev-vdW-DF2 was 4.0 decades off, too high in 8, and misses). About half of those references are our estimates from the dose that saturates a face, whereas the calculation is for its best site. The 12 chances that H₂ or CH₄ reacts at a collision with a metal were 1.6 decades off, too high in 12, which passes (rev-vdW-DF2 was 1.0 decades off, too high in 10, and passes). The 43 full layers' densities were 27% off, which misses. On metals the outcome was right for 42 of 43 molecules that react on heating, and 18 of 27 that leave whole, which misses. Another 5 of its slowest cases hadn't ended. No rate was checked for a precursor of Mo, Ru or Hf, on a native oxide, or for any precursor on a layer. Our H-terminated SiGe(100) is taken to keep all its H, but a dimer's loss of H₂ costs only 1.7 eV on average in r²SCAN+rVV10. So a hot face has some bare dimers, whose reactions are left out, and can outweigh those that are given. The SiO₂ slab isn't in its lowest form. The values here count from the slab as it was prepared, unless they say otherwise.", "definitions": "Energies are electronic ones, in eV, with no zero-point term. A binding energy, a top and a reaction energy count from the surface and the molecule apart, and are negative where they lie lower. A reaction's top is its highest saddle, or what stands in for one, and its products may lie higher still. Its barrier is that top above the whole molecule's bound state, as it's given. No barrier was searched between that state and the gas or a path's start, so the desorption barrier is taken as the binding's size. A reaction's values are those of the site where its path was followed, and its product may lie lower at another. A table of the fastest reaction's rates takes each method's own fastest at each temperature. A star marks what is bound to the surface, and ·H a molecule or ligand that has taken up a hydrogen.", "rates": {"about": "Rates are by transition-state theory, from each named method's energies on r²SCAN+rVV10's structures, with a value for each temperature. The spread is the range of the methods' logarithms. rev-vdW-DF2 and optB88-vdW are close kin, so their agreement shows little. Gases are ideal, with their translation, rigid rotation, symmetry number and spin. Calculated vibrations are r²SCAN+rVV10's harmonic ones, of the whole molecule and of the surface's light atoms that it engages. A small imaginary one counts as real, and any under 50 cm⁻¹ is raised to that. Estimated vibrations come from a rule of ours, which turns a gas's rigid motions into soft vibrations and is fitted to calculated ones, so their prefactors are only typical ones. On 919 calculated states, most of them outside that fit, it misses the free energy's thermal part by 12% on average (about 13-fold in a rate at 280 °C), and by far more with bulky ligands, so it's shifted to match a like calculated state where there is one. Every site is taken to cover 0.2 nm², to match the calculated one, to ignore its neighbours and to trap each molecule that strikes it while it's empty. Desorption follows from that by detailed balance. “At once” marks a constant over kT/h, about 10¹³ s⁻¹, where this theory fails and no spread is given. A reaction's rate is how fast an unreacted site is converted for good, if that were its only reaction. A product can fall back until its by-product leaves, or until a further step uses it up, which is assumed to take a second. Only the time that a site spends unreacted is counted, so a rate can exceed that step's. The rate includes the wait for a molecule, so it can't exceed the collisions, and methods that all reach that limit may still differ on the barrier. Tunnelling, other conformers and a weakly bound molecule's free gliding are left out, so the spread isn't the whole error. These are single steps on an ideal face, and not rates of growth.", "celsius": [400, 500, 600], "pressures_Pa": {"precursor": 10}}, "surfaces": {"H-terminated SiGe": {"is": "Si₀.₅Ge₀.₅(100)-(2×1), with one H on each dimer atom", "note": "The alloy is one random arrangement, with each layer half Ge and every dimer Si–Ge, whereas Ge gathers at a real face.", "slab's_band_edges_from_the_vacuum_eV": {"r²SCAN+rVV10": {"highest_filled": -5.06, "lowest_empty": -3.38}, "HSE06-D3(BJ)": {"highest_filled": -5.27, "lowest_empty": -3.2}}}, "SiO₂": {"is": "amorphous SiO₂ with 4.1 OH per nm²", "note": "This is one patch of 1.5 nm² of one glass, whose sites differ from each other and from other patches'. It has strained small rings, and hollows about 5 Å deep.", "slab's_band_edges_from_the_vacuum_eV": {"r²SCAN+rVV10": {"highest_filled": -8.15, "lowest_empty": -1.93}, "HSE06-D3(BJ)": {"highest_filled": -9.09, "lowest_empty": -1.75}}}}, "precursor_on_the_clean_surfaces": {"H-terminated SiGe": {"cell": "1.22 nm², 80 atoms before the gas, 2×2 k-points and 510 eV", "whole_molecule": {"held_by": "no bond or hydrogen bond, going by distances", "shortest_distances_Å": {"its Si to the face's H": 2.74}, "binding_energy_eV": {"r²SCAN+rVV10": -0.45, "rev-vdW-DF2": -0.45, "optB88-vdW": -0.59, "HSE06-D3(BJ)": -0.69, "ωB97M-V": -0.63, "spread": "0.24 eV (53%)"}, "vibrations": "calculated", "desorption": {"log10_rate_constant_per_second": {"r²SCAN+rVV10": ["at once", "at once", "at once"], "rev-vdW-DF2": ["at once", "at once", "at once"], "optB88-vdW": ["at once", "at once", "at once"], "HSE06-D3(BJ)": [12.5, 13.1, "at once"], "ωB97M-V": [13.0, "at once", "at once"]}}}, "fastest_reaction_by_r²SCAN+rVV10_at_500_C": {"equation": "Ge–H* + Si₃H₈ → Ge–SiH(SiH₃)₂* + H₂", "sort": "exchange of its H with the face's Ge–H", "lengths_at_its_top_Å": {"Ge–H, parting": 2.35, "Si–H, parting": 2.09, "H–H, forming": 0.8, "Si–Ge, forming": 3.76}, "barrier_eV": {"r²SCAN+rVV10": 1.91, "rev-vdW-DF2": 1.64, "optB88-vdW": 1.7, "HSE06-D3(BJ)": 1.86, "ωB97M-V": 2.22, "spread": "0.58 eV (30%)"}, "top_eV": {"r²SCAN+rVV10": 1.46, "rev-vdW-DF2": 1.19, "optB88-vdW": 1.1, "HSE06-D3(BJ)": 1.17, "ωB97M-V": 1.59, "spread": "0.49 eV (34%)"}, "reaction_energy_with_the_by_product_in_the_gas_eV": {"r²SCAN+rVV10": -0.6, "rev-vdW-DF2": -0.66, "optB88-vdW": -0.76, "HSE06-D3(BJ)": -0.83, "ωB97M-V": -0.62, "spread": "0.23 eV (38%)"}, "desorption_barrier_of_the_by_product_eV": {"r²SCAN+rVV10": 0.06, "rev-vdW-DF2": 0.06, "optB88-vdW": 0.09, "HSE06-D3(BJ)": 0.09, "ωB97M-V": 0.1, "spread": "0.04 eV"}, "vibrations": "calculated", "log10_prefactor_per_second_at_500_C": 12.7}, "log10_rate_of_the_fastest_reaction_per_site_per_second": {"r²SCAN+rVV10": [-11.6, -10.0, -8.8], "rev-vdW-DF2": [-9.5, -8.3, -7.3], "optB88-vdW": [-8.9, -7.7, -6.8], "HSE06-D3(BJ)": [-9.4, -8.2, -7.2], "ωB97M-V": [-12.0, -10.4, -9.6], "spread": [3.1, 2.7, 2.8]}, "other_reactions": [{"equation": "Ge–H* + Si₃H₈ → Ge–SiH₂(SiH₃)* + SiH₄", "r²SCAN+rVV10": {"top_eV": 1.59, "reaction_energy_with_the_by_product_in_the_gas_eV": -0.52}}, {"equation": "Si₃H₈ → SiH(SiH₃)₂* + H*, opening one of the face's Si–Ge bonds", "r²SCAN+rVV10": {"top_eV": 1.61, "reaction_energy_eV": -0.44}}, {"equation": "Ge–H* + Si₃H₈ → Ge–SiH₃* + SiH₃(SiH₃)", "r²SCAN+rVV10": {"top_eV": 1.67, "reaction_energy_with_the_by_product_in_the_gas_eV": -0.35}}, {"equation": "Si–H* + Si₃H₈ → Si–SiH(SiH₃)₂* + H₂", "r²SCAN+rVV10": {"top_eV": 1.73, "reaction_energy_with_the_by_product_in_the_gas_eV": -0.49}}]}, "SiO₂": {"cell": "1.45 nm², 101 atoms before the gas, 1×1 k-points and 540 eV", "whole_molecule": {"held_by": "1 dihydrogen bond between its H and the face's H", "shortest_distances_Å": {"its H to the face's H": 1.86}, "binding_energy_eV": {"r²SCAN+rVV10": -0.65, "rev-vdW-DF2": -0.64, "optB88-vdW": -0.9, "HSE06-D3(BJ)": -0.85, "ωB97M-V": -0.73, "spread": "0.26 eV (40%)"}, "vibrations": "calculated", "desorption": {"log10_rate_constant_per_second": {"r²SCAN+rVV10": [13.1, "at once", "at once"], "rev-vdW-DF2": ["at once", "at once", "at once"], "optB88-vdW": [11.3, 12.0, 12.5], "HSE06-D3(BJ)": [11.6, 12.3, 12.8], "ωB97M-V": [12.5, 13.0, "at once"]}}}, "fastest_reaction_by_r²SCAN+rVV10_at_500_C": {"equation": "O–H* + Si₃H₈ → O–SiH(SiH₃)₂* + H₂", "sort": "exchange of its H with the face's O–H", "lengths_at_its_top_Å": {"O–H, parting": 1.18, "Si–H, parting": 1.75, "H–H, forming": 1.04, "Si–O, forming": 1.82}, "barrier_eV": {"r²SCAN+rVV10": 1.65, "rev-vdW-DF2": 1.61, "optB88-vdW": 1.69, "HSE06-D3(BJ)": 1.78, "ωB97M-V": 1.95, "spread": "0.34 eV (21%)"}, "top_eV": {"r²SCAN+rVV10": 1.0, "rev-vdW-DF2": 0.97, "optB88-vdW": 0.79, "HSE06-D3(BJ)": 0.93, "ωB97M-V": 1.21, "spread": "0.42 eV (42%)"}, "reaction_energy_with_the_by_product_in_the_gas_eV": {"r²SCAN+rVV10": -0.95, "rev-vdW-DF2": -0.97, "optB88-vdW": -1.23, "HSE06-D3(BJ)": -1.02, "ωB97M-V": -1.02, "spread": "0.28 eV (29%)"}, "desorption_barrier_of_the_by_product_eV": {"r²SCAN+rVV10": 0.04, "rev-vdW-DF2": 0.05, "optB88-vdW": 0.07, "HSE06-D3(BJ)": 0.06, "ωB97M-V": 0.05, "spread": "0.03 eV"}, "vibrations": "calculated", "log10_prefactor_per_second_at_500_C": 11.8}, "log10_rate_of_the_fastest_reaction_per_site_per_second": {"r²SCAN+rVV10": [-7.9, -7.0, -6.3], "rev-vdW-DF2": [-7.7, -6.8, -6.1], "optB88-vdW": [-6.4, -5.7, -5.1], "HSE06-D3(BJ)": [-7.4, -6.5, -5.9], "ωB97M-V": [-9.5, -8.4, -7.5], "spread": [3.1, 2.7, 2.4]}, "other_reactions": [{"equation": "O–H* + Si₃H₈ → O–SiH₂(SiH₃)* + SiH₄", "r²SCAN+rVV10": {"top_eV": 1.2, "reaction_energy_with_the_by_product_in_the_gas_eV": -1.09}}]}}, "comparison": {"about": "These are calculated steps on ideal slabs, and no forecast of whether or where a film grows, even where the methods agree. A rule that we built on such steps called 22 of 50 published cases of selective deposition rightly (44%), where always saying “no selectivity” gets 25. What follows comes from the same states as the rates above. The precursor's uptake is how often an empty site gains it for at least a second. Where the bound molecule stays that long, every collision is assumed to count, less any that a calculated saddle before that state turns back. Otherwise it's the collisions times the chance of its likeliest reaction that leaves its central atom there. It has a range where a product can fall back or carry that atom off, or where the whole molecule, if it ignored its neighbours, would fill most sites but leaves within a second, as the further step that uses that state up takes a second or no time. Where r²SCAN+rVV10 has a by-product leave within that second, its calculated exit is the further step, and gives no range.", "log10_of_the_precursor's_uptake_on_H-terminated SiGe_over_that_on_SiO₂": {"r²SCAN+rVV10": [-3.6, -3.0, -2.5], "rev-vdW-DF2": [-1.8, -1.4, -1.1], "optB88-vdW": [-2.5, -2.0, -1.7], "HSE06-D3(BJ)": [-2.0, -1.6, -1.3], "ωB97M-V": [-2.5, -2.0, -2.1], "spread": [1.8, 1.6, 1.4]}, "at_500_C": "By r²SCAN+rVV10, on H-terminated SiGe the precursor is taken up by reacting (Ge–H* + Si₃H₈ → Ge–SiH(SiH₃)₂* + H₂), at under 10^-10 s⁻¹. On H-terminated SiGe every H is taken to stay, but some may leave as H₂ at this temperature, and the uptake at the freed atoms, which is left out, could be far faster and so overturn any lead of the other face's. On SiO₂ the precursor is taken up by reacting (O–H* + Si₃H₈ → O–SiH(SiH₃)₂* + H₂), at about 10^-7 s⁻¹. Its calculated uptake is at least tenfold faster on SiO₂ by all 5 methods. It's under 10^-4 s⁻¹ on both by all 5 methods."}, "run_times": {"about": "Measured hours of all the calculations that this pair draws on, most of which other records share. A card is a GPU.", "programs": ["dft", "dft", "PET-MAD-S 1.6.0", "simple-dftd3 1.7"], "r²SCAN+rVV10": {"core_hours": 276.59}, "rev-vdW-DF2": {"core_hours": 11.92}, "optB88-vdW": {"core_hours": 14.96}, "HSE06-D3(BJ)": {"core_hours": 64.6}, "ωB97M-V": {"core_hours": 447.53, "card_hours": 0.01}, "searches, and other runs": {"core_hours": 201.08, "card_hours": 0.24}}}